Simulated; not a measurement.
{"formula": "Ba5P", "space_group": "P4/mmm", "property": "relaxed structure and formation energy", "method": {"name": "r²SCAN", "program": "dft", "known_error": "On layered and molecular crystals in our tests, it missed measured formation enthalpies by 0.09 eV per atom on average, and without dispersion forces made volumes 4% too large. Its competing phases and elements may have used any of our builds. Put on one zero, their energies agreed within 0.13 meV per atom in nine of ten, but about one magnetic run in fifty ended in another state."}, "notes": ["A learned potential took the relaxation's first steps, and DFT finished it. No distortion of lower symmetry was looked for, except any that an order of spins or orbitals brings, so the crystal may be unstable against one.", "The hull is built from a list of measured and predicted phases of these elements, in the same method. Most of those were relaxed by a learned potential and then loosely by DFT, which in a few left the potential's cell as it was.", "The states at the Fermi level are averaged over about 0.1 eV.", "A label such as Ba1 counts that element's sites, in the structure's order.", "The formation energy is relative to bcc Ba and black P (measured enthalpies usually start from red P or else from white P, which lies higher).", "Our list of phases has no other structure of this formula, so none was compared."], "caution": "Some of these results are doubtful; see the notes after them.", "values": {"formation_energy_eV_per_atom": -0.452, "energy_above_hull_meV_per_atom": 67, "cohesive_energy_eV_per_atom": 2.71, "band_gap_eV": 0.0, "states_at_fermi_level_per_eV_per_atom": 0.48, "unenhanced_sommerfeld_coefficient_mJ_per_K2_per_mol_of_atoms": 1.12, "density_g_per_cm3": 3.75, "volume_Å3_per_atom": 52.9, "magnetic_order": "antiferromagnetic", "kind_of_order_is_decided_in_this_method": true, "net_moment_μB_per_formula_unit": 0.0, "dimensions_of_bonding": 2, "is_polar": false, "nearest_neighbours_Å": {"Ba–Ba": 3.32, "Ba–P": 3.35}, "neighbours": {"Ba1": "12 Ba (4 at 4.12 and 8 at 4.69 Å) [distorted cuboctahedron]", "Ba2": "9 Ba (1 at 3.32, 4 at 4.12 and 4 at 4.97 Å) and 4 P at 3.35 Å", "Ba3": "12 Ba (4 at 4.12, 4 at 4.69 and 4 at 4.97 Å)", "P": "8 Ba at 3.35 Å [PBa₈ cube]"}, "lowest_mixture_of_other_formulas": [{"formula": "Ba", "share_of_atoms": 0.556}, {"formula": "Ba5P3", "space_group": "P6_3/mcm", "share_of_atoms": 0.444, "formation_energy_eV_per_atom": -1.168, "structure_is_by_analogy": true}], "energy_above_that_mixture_meV_per_atom": 67}, "structure": {"cell": {"a": 4.116, "c": 18.736}, "sites": [["Ba", "1a", 0, 0, 0], ["Ba", "2g", 0, 0, 0.4114], ["Ba", "2h", 0.5, 0.5, 0.1962], ["P", "1d", 0.5, 0.5, 0.5]], "relaxed_in": "r²SCAN", "before_relaxation": {"source": "a calculated one from the Alexandria database", "space_group": "P4/mmm", "cell": {"a": 4.136, "c": 17.879}, "sites": [["Ba", "1a", 0, 0, 0], ["Ba", "2g", 0, 0, 0.406], ["Ba", "2h", 0.5, 0.5, 0.1938], ["P", "1d", 0.5, 0.5, 0.5]]}}, "notes_on_the_results": {"notes": ["Through its 4 P, Ba2 shares a face with 1 Ba, edges with 8 Ba, and corners with 8 Ba (Ba–P–Ba 121 to 180°).", "The strongest bonds, judged by their lengths, form layers, and the shortest contact between those is Ba–Ba at 4.97 Å.", "Only some starts reach its moments, and DFT often gives such a metal moments that the real one lacks, so this one's may not be real."]}, "run_times": {"relaxation_and_ground_state": ["The learned potential PET-MAD, first guess at the structure, which DFT may not use (6 atoms): 12 s on 4 vCPUs (AMD EPYC).", "r²SCAN single point, 7 runs (6 atoms): from 9 s (196 k-points, light settings) to 25 s (196 k-points, spin-polarised, light settings) on 4 vCPUs (AMD EPYC), summing to 2.3 min.", "r²SCAN single point, 4 runs (12 atoms, spin-polarised, light settings): from 16 s (98 k-points) to 20 s (128 k-points) on 16 vCPUs, summing to 72 s.", "r²SCAN relaxation, 4 runs: from 11 s (6 atoms, 288 k-points, 5 steps) to 27 s (12 atoms, 144 k-points, spin-polarised, 4 steps) on 16 vCPUs (AMD EPYC), summing to 77 s.", "r²SCAN relaxation (6 atoms, 128 k-points, 5 steps): 27 s on 4 vCPUs (AMD EPYC).", "r²SCAN single point with band energies (12 atoms, 144 k-points, bands at 65 k-points, spin-polarised): 33 s on 16 vCPUs (AMD EPYC).", "Together these used 60 vCPU-minutes."]}}